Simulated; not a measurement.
{"material": "amorphous Si₅₁B₃₂Ge₁₇ oxide", "nominal_atomic_percent": {"B": 11.27, "Ge": 5.99, "O": 64.79, "Si": 17.96}, "how_its_cells_were_made": "The learned potential PET-MAD-S 1.6 cooled 6 melts of about 100 atoms (starting temperature 4100 to 4500 K) at 110 to 120 K/ps, with its pressure corrected to DFT's, to 45% of their starting temperature, and then to 300 K in a few ps. VASP, in r²SCAN+rVV10 without spin, then relaxed each glass's atoms and volume at 0 K. Springs kept the hot anions from pairing. So fast a quench leaves more disorder than a real glass has, and the composition may really crystallise or unmix.", "cell": "Number 1 of 6. One cell's values scatter about the glass's.", "atoms_in_the_cell": {"B": 12, "Ge": 6, "O": 66, "Si": 18}, "structure": {"method": "A learned potential's quench, last relaxed in r²SCAN+rVV10 by our DFT code.", "cubic_cell_side_angstrom": 11.474, "positions_angstrom": {"B": [[7.46, 7.24, 7.78], [4.05, 5.86, 7.41], [0.06, 0.77, 7.44], [7.55, 2.98, 5.31], [1.3, 1.74, 2.51], [9.43, 8.46, 7.11], [7.77, 0.88, 6.25], [2.94, 10.77, 8.79], [1.72, 0.25, 5.71], [10.21, 6.03, 10.6], [2.17, 0.36, 10.94], [3.95, 2.09, 10.98]], "Ge": [[0.78, 6.71, 10.15], [4.76, 1.13, 8.46], [3.02, 6.41, 0.92], [10.11, 7.96, 4.39], [2.6, 8.04, 8.09], [9.25, 10.99, 8.44]], "O": [[5.68, 9.28, 0.9], [8.74, 7.28, 7.26], [6.23, 10.93, 2.9], [10.8, 0.3, 8.48], [5.51, 2.19, 7.32], [9.47, 3.96, 2.42], [6.65, 3.91, 5.75], [4.7, 9.12, 5.6], [9.82, 8.92, 2.99], [6.48, 4.71, 10.78], [4.99, 4.88, 7.6], [8.93, 5.63, 10.68], [3.94, 6.91, 8.28], [4.66, 6.86, 1.18], [10.85, 3.13, 4.57], [2.28, 2.67, 2.72], [8.25, 11.41, 7.09], [2.76, 8.57, 3.95], [7.15, 5.15, 3.09], [7.17, 3.18, 1.4], [6.01, 0.18, 9.19], [1.57, 0.42, 2.53], [1.07, 7.3, 8.55], [1.01, 11.42, 6.87], [9.44, 9.28, 8.21], [6.47, 0.21, 0.3], [8.72, 11.17, 3.65], [6.83, 0.5, 5.31], [7.2, 9.4, 4.92], [10.71, 7.32, 10.85], [0.52, 4.63, 2.65], [8.48, 11.37, 9.96], [2.97, 1.31, 0.09], [6.9, 7.24, 11.27], [11.27, 5.21, 10.18], [10.09, 8.76, 5.95], [1.02, 9.37, 2.18], [11.47, 2.14, 2.26], [10.6, 11.06, 1.69], [2.27, 8.61, 6.5], [1.44, 1.43, 5.07], [7.8, 2.79, 3.99], [1.45, 3.92, 5.92], [6.96, 7.6, 2.4], [8.18, 10.08, 1.33], [6.49, 8.02, 7.19], [2.38, 6.84, 10.83], [3.75, 11.33, 7.81], [2.85, 4.71, 1.2], [8.17, 2.17, 6.25], [7.16, 6.43, 8.83], [0.31, 7.53, 4.1], [2.82, 4.98, 3.87], [2.65, 10.87, 5.2], [7.17, 2.24, 10.41], [2.3, 0.19, 9.6], [4.03, 3.46, 5.62], [11.31, 2.05, 6.99], [8.87, 6.74, 4.21], [3.18, 5.83, 6.34], [4.88, 2.74, 0.27], [6.26, 7.0, 4.82], [2.89, 9.44, 9.07], [1.26, 11.06, 0.12], [4.05, 2.23, 9.61], [1.89, 6.98, 2.08]], "Si": [[1.46, 8.13, 3.11], [2.11, 4.28, 2.58], [7.38, 5.99, 10.37], [9.37, 10.33, 2.41], [3.11, 9.32, 5.33], [2.85, 4.54, 5.41], [0.73, 10.84, 1.64], [6.04, 7.71, 1.07], [7.34, 6.65, 3.65], [10.89, 3.48, 2.97], [7.08, 0.62, 10.33], [7.21, 10.87, 4.2], [5.3, 3.62, 6.6], [6.62, 10.5, 1.38], [6.14, 8.4, 5.64], [7.88, 3.77, 2.71], [0.5, 2.65, 5.64], [6.41, 3.24, 11.45]]}}, "density": {"method": "The volume that VASP's r²SCAN+rVV10 gave after the learned potential's quench.", "known_error": "It was 4% from the measured density (root mean square) in 45 oxide glasses and dense films.", "g_per_cm3": 2.34}, "thermal_conductivity": {"method": "Calculated by the harmonic theory of Allen and Feldman, in r²SCAN+rVV10 without spin, by our plane-wave PAW DFT code. That relaxed the cell's atoms again at its volume, to 0.003 eV/Å, and found its force constants by perturbation theory, at 500 eV and Γ. They were interpolated to 4×4×4 wavevectors, with the long-ranged forces of the Born charges. A mode's diffusivity sums its couplings to the others by the heat flux, and we gave that sum's delta function a Gaussian's standard deviation of 1.6 meV, which is four spacings of the lower half of the modes. The modes have Bose–Einstein statistics, and the structure is frozen at every temperature. Anharmonicity, the long free paths of sound waves, any electrons' heat and a film's interfaces are left out.", "known_error": "It usually reads low, and it failed its check on films. For about 55 bulk oxide glasses at room temperature, it gave a median 0.8 of the measured value, and 0.65 to 1.1 for eight in ten. About a quarter of those were measured as diffusivities, which we multiplied by our own heat capacities. For 19 oxide and nitride films the median was 0.8 too, but that range was 0.5 to 1.6, and it predicted the changes between one laboratory's films no better than assuming none. In–Zn and In–Ga–Zn oxides read 0.45 to 0.75, and no oxide of Hf or Zr could be checked. Other temperatures are nearly unchecked, and the cold values can be much lower still, as Si₃N₄'s was at 100 K.", "at_300_k_w_per_m_k": 0.647, "along_x_y_and_z_at_300_k_w_per_m_k": [0.662, 0.648, 0.631], "by_temperature_w_per_m_k": {"100 K": 0.368, "150 K": 0.48, "200 K": 0.554, "250 K": 0.607, "300 K": 0.647, "400 K": 0.705, "500 K": 0.743, "600 K": 0.77}}, "dielectric_response": {"method": "Perturbation theory in r²SCAN+rVV10 by our DFT code, on a shifted 2×2×2 mesh, with the ions' part from the harmonic modes at Γ. One soft mode can dominate that part in a cell.", "known_error": "These weren't themselves checked against measurements. In 356 oxide cells both constants were a median 2% above those of a method in VASP, whose static constant erred by about 25% against measured oxides. That one was 1.6 to 1.8 times too high for five of nine films with much La or Zr, and only 0.4 to 0.6 of the four highest measured constants, those of Nb₂O₅, SrTa₂O₆, LaLuO₃ and a bismuth borate.", "electronic_dielectric_constant": 2.18, "static_dielectric_constant": 3.74, "mean_born_charges_e": {"B": 2.14, "Ge": 3.17, "O": -1.56, "Si": 3.24}}, "run_times": ["r²SCAN+rVV10 relaxation, perturbation theory with a field and Allen–Feldman sums in our DFT code (102 atoms): 584 s on 16 vCPUs (AMD EPYC)."]}